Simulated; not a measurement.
{"formula": "MnRuSi2", "space_group": "Pmma", "property": "relaxed structure and formation energy", "method": {"name": "r²SCAN", "program": "dft", "known_error": "On magnetic metals in our tests, it missed measured formation enthalpies by 0.08 eV per atom and volumes by 2% on average. Its competing phases and elements may have used any of our builds. Put on one zero, their energies agreed within 0.13 meV per atom in nine of ten, but about one magnetic run in fifty ended in another state."}, "notes": ["A learned potential took the relaxation's first steps, and DFT finished it. No distortion of lower symmetry was looked for, except any that an order of spins or orbitals brings, so the crystal may be unstable against one.", "The hull is built from a list of measured and predicted phases of these elements, in the same method. Most of those were relaxed by a learned potential and then loosely by DFT, which in a few left the potential's cell as it was.", "In our tests the cohesive energies of 22 transition metals missed by 0.4 eV per atom on average, and a compound carries its elements' errors in proportion.", "The states at the Fermi level are averaged over about 0.1 eV.", "A label such as Si1 counts that element's sites, in the structure's order.", "The formation energy is relative to antiferromagnetic δ-Mn (lower in r²SCAN than its usual form), hcp Ru and diamond Si.", "Our list of phases has no other structure of this formula, so none was compared.", "r²SCAN can give a metal moments that are too large, or that the real one lacks, and can choose the wrong order."], "structure": {"cell": {"a": 4.034, "b": 2.856, "c": 8.022}, "sites": [["Mn", "2e", 0.25, 0, 0.1207], ["Ru", "2e", 0.25, 0, 0.6281], ["Si", "2f", 0.25, 0.5, 0.3624], ["Si", "2f", 0.25, 0.5, 0.8854]], "relaxed_in": "r²SCAN", "before_relaxation": {"source": "a calculated one from the Alexandria database", "space_group": "Pmma", "cell": {"a": 4.068, "b": 2.886, "c": 8.097}, "sites": [["Mn", "2e", 0.25, 0, 0.121], ["Ru", "2e", 0.25, 0, 0.6279], ["Si", "2f", 0.25, 0.5, 0.3631], ["Si", "2f", 0.25, 0.5, 0.8852]]}}, "values": {"formation_energy_eV_per_atom": -0.388, "energy_above_hull_meV_per_atom": 141, "cohesive_energy_eV_per_atom": 5.1, "band_gap_eV": 0.0, "states_at_fermi_level_per_eV_per_atom": 0.41, "unenhanced_sommerfeld_coefficient_mJ_per_K2_per_mol_of_atoms": 0.97, "density_g_per_cm3": 7.62, "volume_Å3_per_atom": 11.55, "magnetic_order": "ferromagnetic", "kind_of_order_is_decided_in_this_method": true, "net_moment_μB_per_formula_unit": 0.68, "dimensions_of_bonding": 3, "is_polar": false, "nearest_neighbours_Å": {"Mn–Si": 2.37, "Ru–Si": 2.47}, "neighbours": {"Mn": "8 Si (2 at 2.37, 2 at 2.41 and 4 at 2.47 Å), 4 Mn (2 at 2.80 and 2 at 2.86 Å) and 2 Ru at 2.85 Å", "Ru": "8 Si (4 at 2.47, 2 at 2.51 and 2 at 2.57 Å), 2 Mn at 2.85 Å and 4 Ru (2 at 2.86 and 2 at 2.88 Å)", "Si1": "2 Mn at 2.41 Å, 6 Ru (4 at 2.47 and 2 at 2.57 Å) and 4 Si (2 at 2.83 and 2 at 2.86 Å)", "Si2": "6 Mn (2 at 2.37 and 4 at 2.47 Å), 2 Ru at 2.51 Å and 6 Si (2 at 2.73, 2 at 2.83 and 2 at 2.86 Å)"}, "lowest_mixture_of_other_formulas": [{"formula": "Ru2Si3", "space_group": "Pbcn", "share_of_atoms": 0.5, "formation_energy_eV_per_atom": -0.623, "structure_is_from": "the Materials Project"}, {"formula": "Mn5Si3", "space_group": "P6_3/mcm", "share_of_atoms": 0.4, "formation_energy_eV_per_atom": -0.378, "structure_is_from": "the Materials Project"}, {"formula": "RuSi", "space_group": "P2_13", "share_of_atoms": 0.1, "formation_energy_eV_per_atom": -0.66, "structure_is_from": "the Materials Project"}], "energy_above_that_mixture_meV_per_atom": 141}, "run_times": {"relaxation_and_ground_state": ["The learned potential PET-OMat, first guess at the structure, which DFT may not use (8 atoms): 7 s on 4 vCPUs (Intel Xeon).", "r²SCAN single point, 9 runs (8 atoms): from 8 s (504 k-points, light settings) to 23 s (504 k-points, spin-polarised, light settings) on 4 vCPUs (Intel Xeon), summing to 2.2 min.", "r²SCAN single point, 16 runs (spin-polarised): from 7 s (16 atoms, 252 k-points, light settings) to 56 s (32 atoms, 288 k-points) on 16 vCPUs, summing to 4.7 min.", "r²SCAN relaxation, 7 runs (spin-polarised): from 9 s (8 atoms, 420 k-points, 6 steps) to 44 s (8 atoms, 936 k-points, 5 steps) on 16 vCPUs, summing to 2.5 min.", "r²SCAN single point, 3 runs (16 atoms, 256 k-points, spin-polarised, light settings): 24 to 51 s each on 16 vCPUs, summing to 1.9 min.", "r²SCAN single point with band energies (8 atoms, 1,152 k-points, bands at 388 k-points, spin-polarised): 24 s on 16 vCPUs (Intel Xeon).", "Together these used 2.6 vCPU-hours."]}}